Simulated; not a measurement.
{"material": "HfO2 with La on 3.12% of the cation sites, Al on 3.12% of the cation sites and compensating vacancies on 1.56% of the O sites, stress-free", "series": ["Fluorite oxides with 1 La on cation sites, 1 Al on cation sites and 1 anion vacancy, in a cell of 32 formula units, stress-free: the host changes", "HfO2 with 1 La on cation sites, 1 X on cation sites and 1 anion vacancy, in a cell of 32 formula units, stress-free: the element X changes", "HfO2 with n La on cation sites, n Al on cation sites and n anion vacancies, in a cell of 32 formula units, stress-free: the number n changes"], "method": "Plane-wave PAW DFT in our DFT code, with static nuclei, in a neutral periodic cell of 32 formula units, Hf30LaAlO63. Structures were searched with the learned potential PET-MAD, which also proposed the steps, and relaxed on r²SCAN+rVV10's forces at the k-point (¼, ¼, ¼). Values in r²SCAN, PBEsol and LDA are each relaxed again in that functional, on its own lattice, and HSE06's are single points on the r²SCAN+rVV10 structures. Energies, gaps and charges are taken on four k-points that include Γ, after a search for lower electronic states, which also tries spin in the main method, and in the others if the gap is narrow. A gap is between the last filled and the first empty level there, a defect's included. The smooth cutoff is centred at 570 eV, or 510 eV in HSE06. The cell's edges are free and its angles held. The polar phase's long axis is a, its polar and spacer layers alternate along b, and its polar axis is c. Space groups are those of the pure oxides. The starting state was tested for a plateau by relaxing its atoms further, towards 0.001 eV/Å, and then its cell if they moved, and any fall of over 0.5 meV per formula unit was kept. The reversed states and any minimum on a route weren't tested so. The cations are in one fixed quasi-random arrangement. Coordinations are Hoppe's effective ones, with their weighted bond lengths. The dopants' and vacancies' sites aren't searched again in the reversed state, so it can differ in energy. Uniform reversal is a climbing elastic band on which the rows of anions along c are held in step, as is the ions' net shift along a and b. The atoms are otherwise free. A barrier is its top over the starting state. That top wasn't tested for a second unstable direction, so a lower way may lie beside it. The polarisation is half the charge that a reversal moves along c, by Berry phases. Those phases, and the images' and the reversed state's energies, are at (¼, ¼, ¼). The steepest slope is the field along c at which the band's own path would run downhill throughout. Nothing is relaxed in a field, so it only estimates the intrinsic coercive field. Real films switch by nuclei and moving walls, at lower fields. The free path holds no atoms, and its barrier depends on the cell's size. It was searched with PET-MAD, on which its way between the saddles rests. The other methods have only the saddle that is highest in the main one.", "known_errors": ["The checks against measurements give mean differences, for r²SCAN+rVV10 unless another method is named. Our marks were set beforehand. A value's is in brackets, and changes between compositions or stresses have to be within 50% of their size, with 80% going the right way.", "The polarisation by the tetragonal route, against spontaneous ones inferred from Y-doped HfO2 films: 12% off on 3 values (mark 20%). This met our marks.", "That polarisation, against √3 times the remanent one of (111) HfO2 films with Ce, Y or Zr: 2.1 times as large on 5 values (mark 20%); the changes are 46% off; 2 of 2 go the right way. This missed our marks. A remanent value counts only the part of a film that is polar and switches.", "The steepest slope of a uniform reversal's energy against its polarisation, on the route where it's least, against the coercive fields along c of (111) HfO2 films with Ce, Y or Zr: 7.7 times as large on 5 values (mark 50%). This missed our marks. Films switch by nuclei and moving walls.", "Barriers have no measured values. Other dopants weren't checked, nor the effects of vacancies or strain.", "VASP's r²SCAN+rVV10 differs by 4% on 22 barriers (of 74 meV per formula unit on average).", "In undoped crystals, on 24 barriers (of 106 meV per formula unit on average), the differences from the RPA are 5% for r²SCAN+rVV10, 7% for r²SCAN, 5% for PBEsol, 9% for LDA and 12% for HSE06.", "The free path is searched twice, the second time harder, and the lower sound one is kept. ", "Our DFT code warns that the Berry phases' mesh is coarse, but 2×2×4 k-points changed 15 polarisations by 0.3% at most.", "Another quasi-random arrangement of the dopants changed 48 uniform barriers by 11% on average, and 37 meV per formula unit at most."], "doubts": ["Some of these results are doubtful; see the notes after them."], "starting_state": {"r²SCAN+rVV10": {"a_b_c_A": [5.231, 5.006, 5.062], "volume_per_cation_site_A3": 33.14, "by_element": {"La": {"coordination": 6.3, "bond_A": 2.411, "bader_charge_e": 2.12}, "Hf": {"coordination": 6.7, "bond_A": 2.128, "bader_charge_e": 2.73}, "Al": {"coordination": 4.7, "bond_A": 1.905, "bader_charge_e": 2.59}, "O": {"coordination": 3.3, "bond_A": 2.121, "bader_charge_e": -1.37}}, "mean_anion_shifts_from_fluorite_A": {"tetragonal_along_a": 0.338, "polar_along_c": 0.277, "antipolar_along_c": 0.31}}, "gap_eV": {"r²SCAN+rVV10": 4.11, "HSE06": 5.21}}, "uniform_reversal": {"by the tetragonal structure": {"motion": "The threefold oxygens go back through their fluorite sites, and the same layers end polar.", "barrier_meV_per_formula_unit": {"r²SCAN+rVV10": 54.3, "r²SCAN": 50.5, "PBEsol": 49.7, "LDA": 50.4, "HSE06": 44.7}, "polarisation_uC_per_cm2": {"r²SCAN+rVV10": 48.8, "r²SCAN": 46.7, "PBEsol": 48.5, "LDA": 51.3}, "steepest_slope_as_a_field_there_and_back_MV_per_cm": {"r²SCAN+rVV10": [15.1, 10.0], "r²SCAN": [13.2, 8.9], "PBEsol": [13.2, 10.1], "LDA": [15.5, 11.0]}, "reversed_state's_energy_meV_per_formula_unit": {"r²SCAN+rVV10": 26.4, "r²SCAN": 22.6, "PBEsol": 20.9, "LDA": 24.9}, "r²SCAN+rVV10": {"tetragonal_minimum": "a distorted one, in which only 34% of the Hf and Zr that could have eight bonds keep them", "anions'_mean_travel_against_the_cations_A": 0.524, "effective_charge_of_an_anion_over_that_travel_e": -1.96, "images": {"charge_switched_uC_per_cm2": [0.0, 6.5, 13.9, 22.2, 30.2, 46.7, 56.1, 61.3, 69.3, 78.4, 86.4, 91.9, 97.6], "energy_meV_per_formula_unit": [0.0, 14.7, 34.9, 49.3, 54.3, 40.2, 26.8, 33.5, 44.9, 50.5, 42.9, 34.0, 26.4], "largest_force_left_eV_per_A": 0.05}}, "top": {"r²SCAN+rVV10": {"a_b_c_A": [5.216, 5.057, 5.063], "volume_per_cation_site_A3": 33.39, "by_element": {"La": {"coordination": 6.6, "bond_A": 2.409, "bader_charge_e": 2.12}, "Hf": {"coordination": 6.3, "bond_A": 2.12, "bader_charge_e": 2.73}, "Al": {"coordination": 4.0, "bond_A": 1.84, "bader_charge_e": 2.59}, "O": {"coordination": 3.1, "bond_A": 2.114, "bader_charge_e": -1.38}}, "mean_anion_shifts_from_fluorite_A": {"tetragonal_along_a": 0.311, "polar_along_c": 0.112, "antipolar_along_c": 0.107}}, "gap_eV": {"r²SCAN+rVV10": 4.32, "HSE06": 5.42}}}, "with the layers changing roles": {"motion": "The spacer layers turn polar as the polar ones turn into spacers. Halfway is the Pbcn structure, or the tetragonal one where the antipolar shift vanishes.", "barrier_meV_per_formula_unit": {"r²SCAN+rVV10": 83.7, "r²SCAN": 55.8, "PBEsol": 79.4, "LDA": 123.1, "HSE06": 43.3}, "HSE06_along_the_band": {"about": "The r²SCAN+rVV10 top is image 8, where the start is 0. HSE06 was run on each inner image whose r²SCAN+rVV10 energy over the start is positive and exceeds 80% of HSE06's at that top, and its highest counts as its top. Its own path wasn't relaxed.", "energy_by_image_meV_per_formula_unit": {"2": 19.5, "3": 39.8, "4": 39.5, "5": 29.8, "6": 17.8, "7": 24.3, "8": 39.2, "9": 43.3, "10": 35.7, "11": 18.7}}, "another_way": "In r²SCAN+rVV10 this band keeps an antipolar shift halfway, as the Pbcn structure does. A second band to the same state, begun by the tetragonal structure, has a barrier of 67.9 meV per formula unit. So this route's other values aren't for the lowest way to that state.", "polarisation_uC_per_cm2": {"r²SCAN+rVV10": 48.2, "r²SCAN": 46.0, "PBEsol": 48.3, "LDA": 51.0}, "steepest_slope_as_a_field_there_and_back_MV_per_cm": {"r²SCAN+rVV10": [13.4, 13.9], "r²SCAN": [11.0, 10.8], "PBEsol": [13.1, 13.4], "LDA": [17.0, 18.1]}, "reversed_state's_energy_meV_per_formula_unit": {"r²SCAN+rVV10": 20.2, "r²SCAN": 16.4, "PBEsol": 17.3, "LDA": 21.2}, "antipolar_shift_near_halfway_A": {"r²SCAN+rVV10": 0.38, "r²SCAN": 0.38, "PBEsol": 0.38, "LDA": 0.33}, "r²SCAN+rVV10": {"anions'_mean_travel_against_the_cations_A": 0.519, "effective_charge_of_an_anion_over_that_travel_e": -1.95, "images": {"charge_switched_uC_per_cm2": [0.0, 7.0, 15.0, 40.9, 45.7, 50.2, 56.0, 62.6, 69.2, 77.6, 87.3, 96.4], "energy_meV_per_formula_unit": [0.0, 12.2, 32.9, 66.3, 83.0, 80.9, 76.4, 79.0, 83.8, 79.1, 61.0, 33.4, 20.2], "largest_force_left_eV_per_A": 0.03}}, "top": {"r²SCAN+rVV10": {"a_b_c_A": [5.51, 4.989, 5.132], "volume_per_cation_site_A3": 35.27, "by_element": {"La": {"coordination": 5.8, "bond_A": 2.375, "bader_charge_e": 2.13}, "Hf": {"coordination": 5.7, "bond_A": 2.081, "bader_charge_e": 2.73}, "Al": {"coordination": 5.9, "bond_A": 1.959, "bader_charge_e": 2.6}, "O": {"coordination": 2.9, "bond_A": 2.081, "bader_charge_e": -1.38}}, "mean_anion_shifts_from_fluorite_A": {"tetragonal_along_a": 0.486, "polar_along_c": -0.063, "antipolar_along_c": 0.328}}, "gap_eV": {"r²SCAN+rVV10": 4.0, "HSE06": 5.06}}}, "across the cation planes": {"motion": "The threefold oxygens go on through a plane of cations, by the Pbcm structure. That moves charge the opposite way to the other two routes.", "barrier_meV_per_formula_unit": {"r²SCAN+rVV10": 153.2, "r²SCAN": 164.1, "PBEsol": 152.5, "LDA": 149.7, "HSE06": 178.3}, "polarisation_uC_per_cm2": {"r²SCAN+rVV10": 68.1, "r²SCAN": 69.3, "PBEsol": 68.1, "LDA": 67.7}, "steepest_slope_as_a_field_there_and_back_MV_per_cm": {"r²SCAN+rVV10": [18.4, 16.0], "r²SCAN": [19.4, 16.8], "PBEsol": [18.3, 16.4], "LDA": [18.8, 16.9]}, "reversed_state's_energy_meV_per_formula_unit": {"r²SCAN+rVV10": 3.1, "r²SCAN": 1.4, "PBEsol": 1.3, "LDA": 2.7}, "r²SCAN+rVV10": {"anions'_mean_travel_against_the_cations_A": 0.705, "effective_charge_of_an_anion_over_that_travel_e": -2.03, "images": {"charge_switched_uC_per_cm2": [0.0, 8.3, 19.7, 34.0, 50.5, 67.8, 89.0, 106.8, 120.6, 129.5, 136.1], "energy_meV_per_formula_unit": [0.0, 12.2, 53.2, 99.3, 137.2, 153.0, 129.0, 77.9, 35.6, 12.4, 3.1], "largest_force_left_eV_per_A": 0.04}}, "top": {"r²SCAN+rVV10": {"a_b_c_A": [5.256, 4.965, 4.983], "volume_per_cation_site_A3": 32.51, "by_element": {"La": {"coordination": 6.4, "bond_A": 2.433, "bader_charge_e": 2.12}, "Hf": {"coordination": 6.2, "bond_A": 2.113, "bader_charge_e": 2.71}, "Al": {"coordination": 4.7, "bond_A": 1.905, "bader_charge_e": 2.59}, "O": {"coordination": 3.0, "bond_A": 2.097, "bader_charge_e": -1.37}}, "mean_anion_shifts_from_fluorite_A": {"tetragonal_along_a": 0.338, "polar_along_c": 0.614, "antipolar_along_c": 0.627}}, "gap_eV": {"r²SCAN+rVV10": 4.04, "HSE06": 5.1}}}}, "easiest_uniform_route": {"r²SCAN+rVV10": "by the tetragonal structure", "r²SCAN": "by the tetragonal structure", "PBEsol": "by the tetragonal structure", "LDA": "by the tetragonal structure", "HSE06": "with the layers changing roles or by the tetragonal structure (within 2 meV)", "note": "r²SCAN+rVV10 counts the second band with the layers changing roles. The other methods have only the first bands."}, "lowest_free_path_found": {"search": "PET-MAD relaxed 14 paths, towards 3 reversed states. The one that was kept, by its r²SCAN+rVV10 top, began as the route by the tetragonal structure, taken as a moving front. It has 2 high summits in PET-MAD, of which r²SCAN+rVV10 refined 1. No path began from the second, lower band with the layers changing roles, which might have led to a lower one.", "barrier_meV_per_formula_unit": {"r²SCAN+rVV10": 38.6, "r²SCAN": 33.7, "PBEsol": 32.3, "LDA": 35.9, "HSE06": 27.2}, "r²SCAN+rVV10": {"barrier_eV_per_cell": 1.24, "barrier_over_the_lowest_uniform_one": 0.71, "rows_of_oxygen_at_the_top": {"under a fifth of the way": 0, "on their way": 2, "over four fifths of the way": 6}}, "top": {"r²SCAN+rVV10": {"a_b_c_A": [5.223, 5.056, 5.069], "volume_per_cation_site_A3": 33.47, "by_element": {"La": {"coordination": 7.2, "bond_A": 2.419, "bader_charge_e": 2.14}, "Hf": {"coordination": 6.5, "bond_A": 2.122, "bader_charge_e": 2.73}, "Al": {"coordination": 5.3, "bond_A": 1.938, "bader_charge_e": 2.6}, "O": {"coordination": 3.3, "bond_A": 2.119, "bader_charge_e": -1.37}}, "mean_anion_shifts_from_fluorite_A": {"tetragonal_along_a": 0.34, "polar_along_c": -0.176, "antipolar_along_c": -0.171}}, "gap_eV": {"r²SCAN+rVV10": 4.39, "HSE06": 5.52}}}, "changes": {"from": "HfO2, stress-free", "the barrier to uniform reversal by the tetragonal structure, in meV per formula unit": {"r²SCAN+rVV10": -31.3, "r²SCAN": -34.1, "PBEsol": -30.1, "LDA": -28.5, "HSE06": -35.5, "methods_agree_on_the_sign": "yes"}, "the barrier to uniform reversal with the layers changing roles, in meV per formula unit": {"r²SCAN+rVV10": -9.1, "r²SCAN": -9.7, "PBEsol": -10.9, "LDA": -11.5, "HSE06": -8.7, "methods_agree_on_the_sign": "yes"}, "the barrier to uniform reversal across the cation planes, in meV per formula unit": {"r²SCAN+rVV10": -14.5, "r²SCAN": -17.9, "PBEsol": -18.0, "LDA": -16.5, "HSE06": -21.8, "methods_agree_on_the_sign": "yes"}, "the barrier on the lowest free path found, in meV per formula unit": {"methods_agree_on_the_sign": "yes", "note": "The two paths lead to different reversed states, by different routes, which the methods can rank differently."}, "the polarisation that reverses by the tetragonal structure, in μC/cm²": {"r²SCAN+rVV10": -5.1, "r²SCAN": -5.5, "PBEsol": -5.9, "LDA": -5.6, "methods_agree_on_the_sign": "yes"}, "the polarisation that reverses across the cation planes, in μC/cm²": {"r²SCAN+rVV10": -0.1, "r²SCAN": 0.0, "PBEsol": 0.4, "LDA": 0.3, "methods_agree_on_the_sign": "too close to tell"}}, "r²SCAN+rVV10_structure_at_the_top_by_the_tetragonal_structure": {"cell_A": [[10.433, 0.0, 0.0], [0.0, 10.114, 0.0], [0.0, 0.0, 10.126]], "fractional_positions": {"La": "0.9958 0.9897 0.0102", "Hf": "0.0145 0.0160 0.5168; 0.9918 0.2439 0.2575; 0.9949 0.2608 0.7674; 0.0147 0.5035 0.0197; 0.0119 0.5052 0.5002; 0.9866 0.7484 0.2756; 0.0061 0.7385 0.7509; 0.2486 0.9927 0.2587; 0.2433 0.0048 0.7577; 0.2462 0.2488 0.0162; 0.2554 0.2519 0.4998; 0.2434 0.5029 0.7581; 0.2570 0.7359 0.0194; 0.2642 0.7412 0.4973; 0.5040 0.0066 0.0104; 0.5056 0.0041 0.5082; 0.4846 0.2488 0.2546; 0.4834 0.2487 0.7554; 0.5080 0.5050 0.0030; 0.5113 0.5000 0.5090; 0.4956 0.7399 0.2551; 0.4903 0.7451 0.7505; 0.7343 0.0116 0.2614; 0.7391 0.0217 0.7584; 0.7455 0.2550 0.0192; 0.7617 0.2463 0.5102; 0.7448 0.5030 0.2667; 0.7504 0.5083 0.7644; 0.7470 0.7488 0.0268; 0.7636 0.7567 0.5249", "Al": "0.2543 0.4977 0.2618", "O": "0.1412 0.1149 0.1453; 0.1035 0.1491 0.3934; 0.1475 0.1411 0.6367; 0.1056 0.1418 0.8855; 0.0840 0.3502 0.1238; 0.1672 0.4038 0.3893; 0.0872 0.3953 0.6471; 0.1579 0.3865 0.8941; 0.1642 0.5943 0.1385; 0.1054 0.6482 0.3945; 0.1482 0.6427 0.6378; 0.1071 0.6307 0.8900; 0.1092 0.8521 0.1642; 0.1683 0.9037 0.4209; 0.0781 0.9064 0.6744; 0.1689 0.8759 0.9012; 0.3884 0.1237 0.1302; 0.3531 0.1159 0.3816; 0.3921 0.1183 0.6314; 0.3500 0.1197 0.8854; 0.3318 0.3702 0.1634; 0.4186 0.3539 0.4123; 0.3354 0.3641 0.6510; 0.4066 0.3644 0.9050; 0.4058 0.6290 0.1216; 0.3515 0.6087 0.3676; 0.3939 0.6193 0.6238; 0.3567 0.6202 0.8784; 0.3513 0.8708 0.1424; 0.4138 0.8593 0.3978; 0.3375 0.8628 0.6479; 0.4307 0.8655 0.8970; 0.6328 0.1343 0.1340; 0.6022 0.1330 0.3808; 0.6379 0.1450 0.6309; 0.5972 0.1384 0.8827; 0.5877 0.3862 0.1533; 0.6648 0.3897 0.4112; 0.5839 0.4032 0.6704; 0.6642 0.4025 0.9124; 0.6458 0.6258 0.1402; 0.6035 0.6329 0.3853; 0.6472 0.6392 0.6375; 0.6083 0.6477 0.8889; 0.5962 0.8838 0.1546; 0.6681 0.8945 0.4171; 0.5892 0.8997 0.6652; 0.7099 0.9180 0.9301; 0.8735 0.1263 0.1501; 0.8563 0.1090 0.3973; 0.8936 0.1212 0.6458; 0.8481 0.1485 0.8856; 0.8405 0.3725 0.1514; 0.9123 0.3637 0.4009; 0.8323 0.3641 0.6539; 0.9063 0.4043 0.8863; 0.8991 0.6212 0.1419; 0.8519 0.6195 0.3936; 0.9003 0.6143 0.6386; 0.8636 0.6737 0.8890; 0.8440 0.8639 0.1734; 0.9225 0.8552 0.4371; 0.8365 0.8587 0.6916"}}, "notes_on_the_results": {"doubts": ["In LDA the band with the layers changing roles turns sharply at its highest image, which thus wasn't climbing when the band ended. So that barrier is only that image's height, and may be no saddle's."]}, "run_times": ["tighter r²SCAN+rVV10 relaxations of the phases in our DFT code, 15 runs (95 atoms): 58 to 786 s each on 8 vCPUs (AMD EPYC, Intel Xeon).", "one route's r²SCAN+rVV10 relaxations and elastic bands in our DFT code, with starts and steps from PET-MAD, 5 runs (95 atoms): 801 to 4,503 s each on 8 vCPUs (AMD EPYC, Intel Xeon).", "a search for paths with PET-MAD, and its r²SCAN+rVV10 saddles in our DFT code, 2 runs (95 atoms): 1,405 to 1,660 s each on 16 vCPUs (AMD EPYC, Intel Xeon).", "r²SCAN+rVV10 single points in our DFT code, with a search for lower electronic states and Bader charges (95 atoms): 1,287 s on 16 vCPUs (Intel Xeon).", "the phases, bands and saddle relaxed again in r²SCAN, in our DFT code, with steps from PET-MAD (95 atoms): 1,747 s on 8 vCPUs (AMD EPYC).", "tighter r²SCAN relaxations of the phases in our DFT code (95 atoms): 487 s on 8 vCPUs (Intel Xeon).", "r²SCAN single points in our DFT code, with a search for lower electronic states (95 atoms): 1,397 s on 8 vCPUs (AMD EPYC 9755).", "the phases, bands and saddle relaxed again in PBEsol, in our DFT code, with steps from PET-MAD (95 atoms): 2,953 s on 8 vCPUs (Intel Xeon).", "tighter PBEsol relaxations of the phases in our DFT code (95 atoms): 230 s on 8 vCPUs (AMD EPYC).", "PBEsol single points in our DFT code, with a search for lower electronic states (95 atoms): 329 s on 8 vCPUs (AMD EPYC 9755).", "the phases, bands and saddle relaxed again in LDA, in our DFT code, with steps from PET-MAD (95 atoms): 2,902 s on 8 vCPUs (AMD EPYC).", "tighter LDA relaxations of the phases in our DFT code (95 atoms): 729 s on 8 vCPUs (Intel Xeon).", "LDA single points in our DFT code, with a search for lower electronic states (95 atoms): 280 s on 8 vCPUs (Intel Xeon).", "HSE06 single points in our DFT code, with a search for lower electronic states (95 atoms): 3,508 s on 16 vCPUs (Intel Xeon).", "r²SCAN+rVV10 single points in our DFT code, with a search for lower electronic states and Berry phases (95 atoms): 2,297 s on 16 vCPUs (Intel Xeon).", "r²SCAN single points in our DFT code, with a search for lower electronic states and Berry phases (95 atoms): 3,147 s on 8 vCPUs (AMD EPYC 9755).", "PBEsol single points in our DFT code, with a search for lower electronic states and Berry phases (95 atoms): 1,316 s on 8 vCPUs (Intel Xeon).", "LDA single points in our DFT code, with a search for lower electronic states and Berry phases (95 atoms): 870 s on 8 vCPUs (Intel Xeon).", "r²SCAN+rVV10 single points in our DFT code, with a search for lower electronic states, 2 runs (95 atoms): 264 to 331 s each on 16 vCPUs (AMD EPYC, AMD EPYC 9755).", "r²SCAN+rVV10 single points in our DFT code, with a search for lower electronic states (95 atoms): 421 s on 8 vCPUs (Intel Xeon).", "HSE06 single points in our DFT code, with a search for lower electronic states, 2 runs (95 atoms): 14 to 96 s each on one H100."]}